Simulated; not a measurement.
{"molecule": "FeCp(CO)", "what": "The cross section and rate for the ionisation of carbonyl(cyclopentadienyl)iron by electrons, with its polarisability, in the gas", "formula": "C6H5FeO", "ligands": {"Cp": "cyclopentadienyl", "CO": "carbonyl"}, "about": "Each species is calculated as one molecule in vacuum, in its lowest form found. Molecules are chosen to fill series, and some have never been made.", "series": ["The ions of MCp(CO), in the gas", "The ions of Fe(CO)X, in the gas", "The ions of FeCp(CO)ₙ, in the gas"], "method": {"structure": "The lowest form found of the neutral, a quartet, from starts that the learned potential OrbMol-v2 proposed. It was relaxed in ωB97X-D3(BJ), in PySCF.", "cross_section": "The binary-encounter-Bethe (BEB) model of Kim and Rudd (Phys. Rev. A 50, 3954), a formula with no fitted constant, on the binding and kinetic energies of Hartree–Fock orbitals from PySCF 2.15.1. Those are in def2-TZVP. The level with the largest share (85%) of the orbital that ωB97X-D3(BJ)'s ion lacks is moved to ωB97M-V's vertical ionisation energy, as is any that lies above that, and the others keep Hartree–Fock's energies, which are often too deep. The rates depend strongly on those levels, so they're rougher than the peak. It's the total over all the ions that a collision gives, but leaves out excitation followed by autoionisation. Orbitals of like energies are listed together. Atoms beyond Ne have that basis uncontracted, and SBKJC core potentials, after Huo and Kim (Chem. Phys. Lett. 319, 576). Ionisation from those cores is left out.", "on_G₀W₀'s_levels": "The same sum, on ωB97X-D3(BJ)'s orbitals in that basis, with their binding energies from PySCF's G₀W₀ (density-fitted, by analytic continuation), and with no level moved. Each estimates a band of the photoelectron spectrum, without spin–orbit coupling, though beyond about 20 eV a real band often breaks up into satellites. Levels that DFT puts deeper than 40 eV only keep DFT's energies, and are marked so. A level's make-up is Löwdin's, in the free atoms' orbitals. Each spin has levels of its own, which only roughly stand for the ion's multiplets.", "dipole_and_polarisability": "ωB97M-V without its VV10 term, in PySCF, with all electrons in x2c-TZVPPall and diffuse functions. The polarisability is the electronic part alone, from the dipole in small static fields."}, "checks_against_measurements": ["On 1 measured peak cross section of a transition metal's compound, BEB on Hartree–Fock's levels is off by 0.30 Å² (2.0%), but that is too few to judge. BEB on G₀W₀'s levels is off by 9.7%.", "The rates, and the cross sections away from the peak, aren't checked.", "On 23 measured first photoelectron bands of transition metals' compounds (mostly closed shells), G₀W₀ is off by a mean of 0.25 eV (2.6%) and at most 0.7 eV, which passes the limit of 5% that was set beforehand. Their deeper levels aren't checked.", "On 16 measured polarisabilities (of hydrides, halides, three metallocenes and OsO4), ωB97M-V is off by a mean of 0.31 Å³ (3.6%), which passes the limit of 6% that was set beforehand, as do its trends. It had no case like this one, so this counts as unchecked."], "doubts": ["Some of these results are doubtful; see the notes after them."], "vertical_ionisation_energy_eV": {"ωB97M-V": 7.39, "PBE0-D3(BJ)": 7.35, "r²SCAN-D4": 7.54, "B2GP-PLYP-D3(BJ)": 7.19, "CCSD(T)": 7.42}, "Hartree–Fock_orbitals_[binding_eV,kinetic_eV,electrons]": [[7.5, 87.3, 1, "moved to the ionisation energy"], [7.6, 98.3, 1], [8.6, 37.8, 2], [9.3, 33.4, 1], [9.6, 46.8, 1], [13.5, 80.3, 1], [14.5, 37.9, 4], [14.7, 29.1, 1], [14.9, 66.1, 2], [15.3, 34.3, 2], [15.3, 45.5, 2], [15.3, 51.8, 1], [16.9, 160.0, 2], [17.0, 54.4, 2], [17.2, 48.8, 1], [17.9, 182.7, 2], [18.4, 122.9, 1], [19.4, 26.2, 1], [19.6, 40.8, 1], [20.3, 36.8, 3], [20.3, 42.1, 1], [20.6, 74.3, 1], [21.2, 66.0, 1], [26.4, 41.8, 4], [32.2, 38.1, 2], [39.6, 77.3, 2], [68.3, 102.2, 3], [80.3, 105.5, 3], [109.7, 55.7, 1], [119.8, 56.8, 1], [306.3, 435.9, 12], [560.6, 794.4, 2]], "BEB_cross_section_Å²": {"8 eV": 0.0565, "10 eV": 0.61, "12 eV": 1.45, "15 eV": 2.61, "20 eV": 5.45, "30 eV": 10.3, "50 eV": 14.7, "70 eV": 15.9, "100 eV": 15.9, "200 eV": 13.3, "500 eV": 8.21, "1000 eV": 5.09}, "its_peak": {"eV": 84, "Å²": 16.1}, "BEB_rate_coefficient_for_Maxwellian_electrons_m³_per_s": {"kT = 2 eV": {"value": 7.3e-16, "with_the_methods'_highest_and_lowest_ionisation_energies": [7.2e-16, 7.6e-16]}, "kT = 3 eV": {"value": 4.3e-15, "with_the_methods'_highest_and_lowest_ionisation_energies": [4.3e-15, 4.4e-15]}, "kT = 5 eV": {"value": 2.3e-14, "with_the_methods'_highest_and_lowest_ionisation_energies": [2.3e-14, 2.3e-14]}, "kT = 10 eV": {"value": 1.1e-13, "with_the_methods'_highest_and_lowest_ionisation_energies": [1.1e-13, 1.1e-13]}}, "on_G₀W₀'s_levels": {"G₀W₀_levels_[binding_eV,kinetic_eV,electrons,make-up]": [[7.3, 123.2, 1, "64% Fe 3d, 27% C 2p"], [7.3, 138.9, 1, "76% Fe 3d"], [7.7, 70.6, 1, "66% C 2p, 20% Fe 3d"], [7.9, 61.9, 1, "80% C 2p"], [8.9, 41.8, 1, "87% C 2p"], [8.9, 60.3, 1, "73% C 2p, 24% Fe 3d"], [9.3, 168.5, 1, "87% Fe 3d"], [9.5, 165.0, 1, "87% Fe 3d"], [9.8, 117.7, 1, "54% Fe 3d, 33% C 2p"], [10.5, 172.9, 1, "88% Fe 3d"], [10.7, 150.7, 1, "75% Fe 3d, 21% C 2p"], [13.0, 38.0, 4, "77% C 2p"], [13.2, 32.5, 1, "81% C 2p"], [13.3, 39.0, 1, "77% C 2p"], [13.6, 35.7, 3, "71% C 2p, 21% H 1s"], [13.8, 45.7, 1, "63% C 2p, 25% H 1s"], [15.2, 49.8, 1, "34% C 2p, 25% O 2p"], [15.4, 62.1, 1, "30% C 2p, 25% O 2p"], [15.5, 54.5, 4, "65% O 2p, 30% C 2p"], [17.5, 27.5, 2, "56% C 2p, 30% H 1s"], [17.9, 36.8, 4, "48% C 2p, 25% C 2s"], [18.7, 68.4, 2, "48% O 2p, 24% C 2s"], [22.4, 42.3, 4, "55% C 2s, 30% C 2p"], [26.8, 38.8, 2, "63% C 2s, 25% C 2p"], [33.0, 78.6, 1, "58% O 2s"], [34.4, 78.5, 1, "58% O 2s"], [60.8, 102.5, 3, "99% Fe 3p", "DFT's"], [64.9, 104.0, 3, "99% Fe 3p", "DFT's"], [96.2, 55.6, 1, "97% Fe 3s", "DFT's"], [100.1, 56.2, 1, "97% Fe 3s", "DFT's"], [280.2, 435.4, 12, "99% C 1s", "DFT's"], [525.0, 793.7, 2, "100% O 1s", "DFT's"]], "BEB_cross_section_Å²": {"8 eV": 0.0907, "10 eV": 0.741, "12 eV": 1.65, "15 eV": 3.37, "20 eV": 7.03, "30 eV": 12.7, "50 eV": 17.6, "70 eV": 19.0, "100 eV": 18.9, "200 eV": 15.8, "500 eV": 9.74, "1000 eV": 6.05}, "its_peak": {"eV": 82, "Å²": 19.1}, "BEB_rate_coefficient_for_Maxwellian_electrons_m³_per_s": {"kT = 2 eV": 9.1e-16, "kT = 3 eV": 5.4e-15, "kT = 5 eV": 2.8e-14, "kT = 10 eV": 1.3e-13}, "agreement": "Its first level, at 7.31 eV, is 1% below ωB97M-V's vertical ionisation energy. Its peak is 19% above that on Hartree–Fock's levels, and its rate at kT = 3 eV is 24% above theirs."}, "in_ωB97M-V": {"dipole_moment_D": 1.07, "mean_polarisability_Å³": 15.0}, "atoms_in_ωB97X-D3(BJ)_Å": "Fe 0.000 0.000 0.000; C 2.080 -1.009 0.169; C 1.361 -1.154 1.384; C 0.148 -1.853 1.102; C 0.124 -2.137 -0.301; C 1.323 -1.610 -0.871; H 3.038 -0.504 0.051; H 1.685 -0.801 2.364; H -0.598 -2.169 1.833; H -0.643 -2.706 -0.827; H 1.613 -1.666 -1.921; C 0.289 1.765 -0.362; O 0.562 2.854 -0.588", "notes_on_the_results": {"doubts": ["In the reference determinant of B2GP-PLYP-D3(BJ), FeCp(CO) is a mixture of spins (⟨S²⟩ is 4.20, against 3.75 for a pure quartet), which makes B2GP-PLYP-D3(BJ) less sure."]}, "run_times": ["ωB97X-D3(BJ) relaxations of a neutral species, with its vibrations, and its single points in four functionals and with spin–orbit coupling, and its ions at that structure, its Hartree–Fock orbitals and its dipole in small fields, in PySCF (13 atoms): 2,529 s on 8 vCPUs (AMD EPYC).", "ωB97X-D3(BJ) single points of a neutral and its cation, with the neutral's Hartree–Fock orbitals and G0W0 levels, in PySCF (13 atoms): 355 s on 8 vCPUs (AMD EPYC)."]}